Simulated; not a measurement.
{"material": "amorphous SiO₂/largely crystalline HfO₂ with an oxide layer of Al, at 3.6×10¹⁴ cations/cm²", "family": "thinner and thicker dipole layers between amorphous silica and largely crystalline hafnia", "design": {"dopant": "Al", "codopant": null, "share": 50, "cations": 4}, "added_cations_1e14_per_cm2": {"Al": 3.63}, "method": "Learned potentials made this structure. NEP89 quenched the two films, and PET-MAD relaxed them, and then, with every mass set to 25 u, melted the middle of the stack at 5000 K, held it at 3200 K for 4.5 ps, cooled it to 1400 K in 9 ps and then to 100 K, and relaxed it. r²SCAN at 500 eV (PAW, Γ point, dipole correction) then relaxed it for up to 12 steps, towards 0.12 eV/Å. Atoms tagged 0 stayed where the potentials put them, and those tagged 2 moved as one body. The undoped stacks' and crystalline oxides' values were calculated beforehand in the DFT code, with the same PAW files. A threshold shift is the vacuum step of a blank, which is the same stack with a layer of HfO₂, less this stack's. The blank's layer has as many cations as this one. What HSE06 adds to the blank is taken from a blank with eight. No cell was tested for whether bonds still join the silica to the hafnia.", "check_against_measurements": "At this dose the method failed its check. With La, Al and Y, mean shifts from the blank were 0.165 V off, where predicting no shift gives 0.166, though the three came out in the measured order. From the stack with no layer, which wasn't the check's zero, they were 0.05 V off. The measured values were interpolated or scaled from other doses, and the other elements and quantities are unchecked at this one. Measured with Al alone, in other stacks: +40 mV for each 10¹⁴/cm² (Suarez-Segovia et al., IEEE Electron Device Letters), and +0.12 V for 0.56 nm of its oxide (Zheng et al., IEEE Transactions on Electron Devices, 2022).", "limits": "There is no silicon channel, gate metal or fixed charge, and the layer was put at the interface by hand. The potentials have no explicit long-range electrostatics. PET-MAD's energies favour large dipoles more than r²SCAN's do, so it probably exaggerates differences between layers. The slab's free faces can set its gap. The melt's height is fixed by an assumed volume for each oxide, which the added thickness mostly repeats.", "note": "This is one small glass. Its step scatters from glass to glass by 0.6 to 1.2 V, depending on the layer, so only the mean of many is a prediction. A state's shares are as the DFT code divides it among the atoms, and another division would give other shares.", "zero_of_the_shifts": "The blank only adds HfO₂ to HfO₂, which should shift nothing, yet its vacuum step lies 0.21 ± 0.05 V from that of the stack with no layer, for an unknown cause. So the zero of these shifts is unsure by about that much, and those from the blank were mostly more negative than the measured ones.", "threshold_shift_of_all_cells_V": {"mean": 0.254, "standard_error": 0.081, "cells": 128, "mean_from_the_stack_with_no_layer": 0.468}, "r2SCAN": {"vacuum_step_hafnia_less_silica_eV": -1.218, "slab_gap_eV": 4.171, "highest_filled_state_shares": {"O": 0.92, "Si": 0.07, "Hf": 0.0, "Al": 0.0}, "lowest_empty_state_shares": {"O": 0.39, "Si": 0.0, "Hf": 0.61, "Al": 0.0}, "threshold_shift_V": -0.011, "largest_force_left_eV_per_angstrom": 0.07, "dopants": {"Al": {"effective_coordination_number": 4.78, "oxygen_bond_angstrom": 1.842, "share_of_its_oxygens_on_Si": 0.25, "share_of_its_oxygens_on_Hf": 0.88}}, "Si_O_Si_bridges": 42, "oxygens_on_one_Si": 11, "O_O_bonds": 0}, "structure_from_the_learned_potentials": {"cell_angstrom": [10.5, 10.5, 27.0], "elements": "O Si Si O O O Si O O O O Si O Si Si O Si Si O O O Si Si O O O O O O O O O Si O O O Si Si O O O Si O O O O Si O Si O Si O O O O Si O O Si Si O O Si Si O O Si O Si O O O Hf O O Hf O O Hf O O O Hf Hf Hf O O Hf O O Hf O O Hf O O O Hf O O O O O O Hf Hf O O O O O O O O O O O Hf Hf O O O O O O Hf Hf O O Hf O O Hf Hf Hf O O O O Hf O Hf Hf Hf Al O Al O O Al O O O Al", "tags": "1101111001111010111110111011011110010100000000110000011001111100100100001221221122211221221112221111111221112112122212211121221222112222211112211111111111", "positions_angstrom": [[1.802, 2.726, 9.313], [1.901, 8.246, 9.17], [0.545, 3.571, 8.615], [1.468, 2.589, 14.233], [10.348, 4.36, 9.825], [2.524, 0.214, 13.746], [7.471, 3.97, 11.324], [4.433, 6.752, 5.028], [5.133, 9.379, 5.524], [8.594, 9.234, 10.095], [4.868, 5.527, 9.249], [9.663, 5.643, 10.505], [8.245, 0.194, 12.232], [8.955, 9.348, 6.665], [5.285, 9.197, 11.708], [5.259, 4.156, 5.084], [10.341, 7.174, 12.786], [8.221, 9.171, 11.673], [9.061, 1.233, 16.104], [4.33, 1.608, 9.691], [8.436, 5.269, 11.477], [8.358, 6.497, 7.918], [1.634, 1.44, 13.04], [8.487, 8.815, 16.685], [6.233, 4.057, 12.296], [4.256, 7.725, 7.465], [9.069, 6.602, 9.349], [0.244, 6.431, 11.399], [6.817, 6.023, 7.842], [5.17, 0.042, 12.602], [9.2, 8.263, 12.523], [6.766, 8.54, 11.858], [5.48, 0.499, 9.275], [9.848, 2.943, 7.641], [9.446, 10.3, 7.879], [4.443, 7.97, 12.37], [4.066, 5.213, 5.462], [3.038, 2.431, 10.393], [5.896, 3.523, 7.494], [5.955, 1.586, 5.569], [10.474, 4.151, 5.351], [6.244, 3.152, 5.948], [1.408, 8.662, 7.702], [2.59, 8.597, 5.461], [10.284, 9.016, 5.739], [8.441, 7.936, 7.238], [8.456, 5.815, 14.788], [9.622, 1.145, 10.156], [6.064, 0.06, 6.182], [7.864, 3.404, 5.762], [1.165, 8.214, 6.169], [2.559, 4.74, 5.014], [1.379, 4.453, 7.518], [7.127, 0.786, 9.393], [2.353, 1.604, 11.618], [1.242, 4.994, 5.966], [0.971, 6.608, 5.997], [2.546, 6.759, 9.1], [9.256, 1.366, 11.736], [8.666, 0.151, 9.294], [5.113, 9.652, 10.145], [7.014, 4.03, 9.736], [9.262, 3.897, 6.426], [3.867, 6.323, 8.255], [1.095, 8.0, 13.323], [5.434, 0.229, 7.682], [4.122, 8.143, 5.867], [1.762, 9.122, 10.395], [6.134, 4.733, 8.556], [9.126, 5.378, 7.068], [7.634, 10.082, 6.025], [3.843, 5.244, 7.061], [4.686, 0.621, 14.39], [5.555, 7.726, 20.169], [5.554, 10.449, 19.975], [0.571, 2.122, 16.083], [9.055, 7.725, 20.167], [7.307, 5.239, 21.93], [7.682, 2.719, 16.173], [7.398, 1.105, 18.252], [9.057, 10.449, 19.976], [0.304, 2.799, 21.98], [9.055, 3.946, 21.557], [8.968, 5.037, 17.926], [3.355, 3.777, 15.478], [3.804, 5.24, 21.93], [9.053, 2.475, 20.167], [5.056, 7.047, 14.012], [3.804, 8.048, 21.982], [7.304, 2.798, 21.986], [9.198, 0.016, 17.791], [0.356, 1.211, 18.217], [7.379, 6.375, 18.355], [9.056, 9.196, 21.559], [0.305, 8.048, 21.982], [0.306, 10.49, 21.933], [1.069, 0.056, 15.982], [2.064, 6.629, 17.47], [7.224, 6.882, 14.563], [5.735, 8.992, 14.892], [0.888, 7.703, 16.04], [2.945, 8.544, 17.533], [3.465, 7.851, 15.03], [0.304, 5.24, 21.93], [2.056, 3.946, 21.557], [1.844, 8.988, 14.777], [3.849, 6.238, 18.367], [4.928, 4.019, 16.592], [7.305, 10.488, 21.933], [5.896, 9.146, 17.402], [7.946, 4.268, 14.915], [9.057, 5.199, 19.973], [3.864, 10.365, 16.14], [2.056, 10.448, 19.975], [5.556, 5.2, 19.974], [5.556, 2.475, 20.17], [6.087, 1.41, 15.842], [5.556, 3.946, 21.557], [7.304, 6.611, 20.457], [9.722, 6.075, 13.82], [2.375, 2.506, 16.687], [3.659, 3.692, 11.181], [2.056, 2.474, 20.168], [0.136, 6.442, 18.246], [3.805, 2.799, 21.983], [3.805, 1.359, 20.458], [5.614, 5.438, 17.793], [7.306, 8.047, 21.984], [2.054, 5.2, 19.974], [2.055, 9.196, 21.558], [9.8, 3.568, 16.835], [0.147, 9.13, 18.079], [0.304, 6.61, 20.456], [5.556, 9.196, 21.559], [0.304, 1.36, 20.457], [2.054, 7.726, 20.166], [3.805, 10.49, 21.934], [4.28, 2.557, 13.93], [0.053, 1.18, 12.695], [2.074, 10.391, 17.801], [5.49, 6.95, 16.359], [7.304, 1.36, 20.459], [3.804, 6.611, 20.456], [5.523, 0.518, 17.688], [6.911, 8.191, 16.043], [9.029, 6.277, 16.285], [4.437, 8.593, 16.416], [2.274, 5.278, 16.139], [4.241, 5.191, 13.85], [4.569, 3.867, 12.653], [7.284, 3.898, 17.725], [3.733, 1.0, 18.412], [8.44, 2.749, 11.8], [9.942, 7.785, 17.033]]}, "structure_after_r2SCAN": {"cell_angstrom": [10.5, 10.5, 27.0], "elements": "O Si Si O O O Si O O O O Si O Si Si O Si Si O O O Si Si O O O O O O O O O Si O O O Si Si O O O Si O O O O Si O Si O Si O O O O Si O O Si Si O O Si Si O O Si O Si O O O Hf O O Hf O O Hf O O O Hf Hf Hf O O Hf O O Hf O O Hf O O O Hf O O O O O O Hf Hf O O O O O O O O O O O Hf Hf O O O O O O Hf Hf O O Hf O O Hf Hf Hf O O O O Hf O Hf Hf Hf Al O Al O O Al O O O Al", "tags": "1101111001111010111110111011011110010100000000110000011001111100100100001221221122211221221112221111111221112112122212211121221222112222211112211111111111", "positions_angstrom": [[1.797, 2.708, 9.25], [1.903, 8.251, 9.168], [0.545, 3.571, 8.615], [1.389, 2.76, 14.081], [10.342, 4.333, 9.836], [2.479, 0.353, 13.669], [7.44, 3.979, 11.307], [4.433, 6.752, 5.028], [5.133, 9.379, 5.524], [8.453, 9.256, 10.03], [4.874, 5.532, 9.248], [9.661, 5.627, 10.496], [8.219, 0.176, 12.217], [8.955, 9.348, 6.665], [5.184, 9.306, 11.638], [5.259, 4.156, 5.084], [10.298, 7.218, 12.703], [8.111, 9.175, 11.61], [8.929, 1.402, 15.927], [4.337, 1.685, 9.652], [8.432, 5.254, 11.468], [8.358, 6.497, 7.918], [1.585, 1.556, 12.955], [8.348, 9.001, 16.519], [6.177, 4.109, 12.24], [4.256, 7.725, 7.465], [9.073, 6.594, 9.348], [0.257, 6.411, 11.373], [6.817, 6.023, 7.842], [5.113, 0.192, 12.469], [9.085, 8.201, 12.376], [6.639, 8.597, 11.844], [5.474, 0.568, 9.248], [9.848, 2.943, 7.641], [9.446, 10.3, 7.879], [4.28, 8.117, 12.266], [4.066, 5.213, 5.462], [3.029, 2.486, 10.329], [5.896, 3.523, 7.494], [5.955, 1.586, 5.569], [10.474, 4.151, 5.351], [6.244, 3.152, 5.948], [1.408, 8.662, 7.702], [2.59, 8.597, 5.461], [10.284, 9.016, 5.739], [8.441, 7.936, 7.238], [8.339, 5.969, 14.661], [9.594, 1.136, 10.149], [6.064, 0.06, 6.182], [7.864, 3.404, 5.762], [1.165, 8.214, 6.169], [2.559, 4.74, 5.014], [1.379, 4.453, 7.518], [7.113, 0.874, 9.366], [2.307, 1.681, 11.54], [1.242, 4.994, 5.966], [0.971, 6.608, 5.997], [2.549, 6.764, 9.099], [9.204, 1.365, 11.717], [8.626, 0.179, 9.261], [5.075, 9.711, 10.068], [7.024, 4.026, 9.717], [9.262, 3.897, 6.426], [3.867, 6.323, 8.255], [0.992, 8.148, 13.197], [5.434, 0.229, 7.682], [4.122, 8.143, 5.867], [1.76, 9.142, 10.381], [6.134, 4.733, 8.556], [9.126, 5.378, 7.068], [7.634, 10.082, 6.025], [3.843, 5.244, 7.061], [4.599, 0.754, 14.258], [5.405, 7.954, 19.986], [5.404, 10.677, 19.793], [0.411, 2.3, 15.912], [8.904, 7.954, 19.985], [7.156, 5.468, 21.747], [7.541, 2.879, 16.068], [7.261, 1.334, 18.059], [8.907, 10.677, 19.793], [0.154, 3.027, 21.797], [8.904, 4.175, 21.374], [8.811, 5.226, 17.767], [3.203, 3.932, 15.335], [3.654, 5.468, 21.748], [8.902, 2.703, 19.985], [4.942, 7.188, 13.883], [3.654, 8.276, 21.8], [7.154, 3.026, 21.803], [9.059, 0.202, 17.62], [0.206, 1.407, 18.037], [7.22, 6.589, 18.175], [8.906, 9.424, 21.376], [0.155, 8.276, 21.799], [0.155, 10.718, 21.75], [0.939, 0.25, 15.814], [1.915, 6.801, 17.29], [7.117, 7.04, 14.405], [5.61, 9.161, 14.753], [0.725, 7.871, 15.886], [2.771, 8.748, 17.336], [3.344, 8.006, 14.897], [0.153, 5.468, 21.748], [1.905, 4.174, 21.374], [1.719, 9.127, 14.66], [3.708, 6.468, 18.184], [4.756, 4.178, 16.468], [7.154, 10.717, 21.75], [5.767, 9.301, 17.264], [7.803, 4.435, 14.801], [8.906, 5.428, 19.79], [3.778, 10.543, 16.02], [1.905, 10.677, 19.793], [5.405, 5.428, 19.791], [5.405, 2.703, 19.987], [5.973, 1.574, 15.691], [5.405, 4.174, 21.374], [7.154, 6.839, 20.274], [9.675, 6.152, 13.766], [2.202, 2.683, 16.553], [3.603, 3.78, 11.09], [1.905, 2.702, 19.985], [-0.012, 6.636, 18.085], [3.655, 3.027, 21.8], [3.654, 1.588, 20.276], [5.46, 5.62, 17.632], [7.155, 8.276, 21.801], [1.904, 5.428, 19.791], [1.905, 9.424, 21.375], [9.636, 3.731, 16.704], [-0.002, 9.326, 17.915], [0.154, 6.838, 20.273], [5.405, 9.424, 21.376], [0.153, 1.588, 20.274], [1.904, 7.954, 19.983], [3.654, 10.718, 21.751], [4.165, 2.697, 13.818], [0.008, 1.223, 12.668], [1.949, 10.616, 17.631], [5.359, 7.11, 16.177], [7.154, 1.588, 20.276], [3.654, 6.839, 20.273], [5.384, 0.676, 17.532], [6.781, 8.355, 15.902], [8.878, 6.468, 16.151], [4.307, 8.76, 16.274], [2.127, 5.456, 15.957], [4.136, 5.332, 13.716], [4.499, 3.987, 12.564], [7.124, 4.11, 17.582], [3.604, 1.218, 18.238], [8.366, 2.732, 11.796], [9.795, 7.977, 16.892]]}, "run_times": ["melt and quench of 2 cells with the learned potential PET-MAD, 64 runs (154 atoms): 1,910 to 7,190 s each on 4 vCPUs (AMD EPYC, Intel Xeon).", "r²SCAN relaxation, 128 runs (154 atoms): 103 to 840 s each on 16 vCPUs (AMD EPYC, Intel Xeon).", "HSE06 single point, 4 runs (154 atoms): 361 to 595 s each on 16 vCPUs (AMD EPYC)."]}